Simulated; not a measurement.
{"fragment": "SiBr2", "formula": "SiBr2", "face": "ScSi(010)", "about": "Part of a network of reactions for the thermal atomic layer deposition of ScSi on itself. The slab was cut from the crystal at rev-vdW-DF2's lattice (a = 3.975, b = 9.870, c = 3.658 Å), and is 7.6 Å thick, with its lowest 50% of atoms held and Sc and Si outermost. In rev-vdW-DF2 it had the lowest surface energy of 26 endings of 9 low-index faces that aren't polar, each in its smallest cell, at chemical potentials midway between those of the film's equilibria with its two neighbouring solids. In rev-vdW-DF2's tests of this slab with Cl, CO and an adatom, a finer k-mesh than the energies' moved an energy of adsorption by up to 0.01 eV (0.6%), a wider cell (where the site was the same) by 0.007 eV (0.3%), and more held layers by 0.02 eV (1.1%), where the percentages are of those energies' mean size. Its low work function can bring the program's warning of density in the vacuum, but 7.5 Å more vacuum moved the energies of HN(CH₃)₂, CH₃ and Br by at most 0.001 eV (0.1% of their binding).", "method": "Plane-wave PAW DFT. rev-vdW-DF2 made the structures and vibrations, from starts that learned potentials proposed, and r²SCAN+rVV10, optB88-vdW and RPBE are single points on those structures. optB88-vdW is close kin to rev-vdW-DF2, so their agreement shows little, and RPBE has no dispersion, so it binds large fragments too weakly. A star marks what is adsorbed. Each fragment is alone in its cell on a clean face, where a film that grows is crowded and rough. Energies are electronic, with no zero-point energy unless they say so. The slab is Sc32Si32, with its lowest 32 atoms held, in a cell of 1.16 nm² by 25 Å, with a dipole correction. Its k-mesh is 2×2 shifted for structures and 3×3 for energies, which are extrapolated from a Gaussian smearing of 0.2 eV. Each energy had a search for lower electronic states. rev-vdW-DF2's also tested for a magnet, and the other methods have spin only where it found one. Free molecules and solids were relaxed in rev-vdW-DF2 too, in cells and meshes of their own, and each method has one cutoff for them and the slab. Atoms count as bonded within 1.22 times the sum of their covalent radii plus 0.1 Å, and hollows of different stacking aren't told apart. Wavenumbers are with the slab held still, so by the reduced mass the stretch of a bond to one of its atoms is too low, by up to about half where that atom is much the lighter.", "search": "The learned potential PET-MAD relaxed 112 starts, which were made by docking it at random sites. It then tried 64 changes to the lowest. Another learned potential relaxed 144 more starts. DFT relaxed 3 of the proposed structures.", "known_errors": ["Against 9 binding energies of H, O and small molecules on Ru, Rh and Ir, derived from measurements, the mean absolute error was 0.33 eV (29% of the mean size) in rev-vdW-DF2, 0.49 (43%) in r²SCAN+rVV10, 0.33 (29%) in optB88-vdW and 0.29 (25%) in RPBE. In rev-vdW-DF2, all of them were too strong. RPBE's error is mostly that of NH₃ and two alkanes, which it binds too weakly or not at all. In rev-vdW-DF2, 7 differences between them of over 0.2 eV (0.61 on average) were 25% off, and 100% had the right sign. So rev-vdW-DF2 missed our pass mark (0.2 eV and 25%, with differences under 50% off and 85% right in sign). Trends between faces are barely tested. No measured case had a halogen, a precursor or a large ligand, or was on Mo or a compound.", "A random 75 early fragments were searched again, about three times as hard and from another seed. In rev-vdW-DF2 that found a state over 0.1 eV lower (3% of a mean formation energy) in 6 of them, by at most 0.8 eV. The larger ones among them had had about 50 to 65 starts on PET-MAD, where later ones have 112."], "first_starts_that_became_something_else_on_PET-MAD": {"2 Br* + Si*": 108}, "adsorption_energy_eV": {"reaction": "SiBr2(g) → SiBr2*", "rev-vdW-DF2": -3.42, "r²SCAN+rVV10": -3.65, "optB88-vdW": -3.47, "RPBE": -2.56, "range": "1.09 eV, 33% of their mean size (0.23 eV without RPBE)", "signs": "agree"}, "formation_energy_eV": {"reaction": "2 HBr(g) + SiH4(g) → SiBr2* + 3 H2(g)", "rev-vdW-DF2": -3.64, "r²SCAN+rVV10": -3.59, "optB88-vdW": -3.74, "RPBE": -2.69, "range": "1.05 eV, 31% of their mean size (0.15 eV without RPBE)", "signs": "agree"}, "desorption": {"about": "Whole, by detailed balance with an ideal gas, assuming that every collision sticks with no barrier, on 15 sites a nm². It may react sooner. The adsorbate's atoms vibrate harmonically on a rigid slab, with imaginary modes and those under 50 cm⁻¹ raised to that, which understates the entropy of what is loosely bound.", "°C": [200, 300, 400], "rev-vdW-DF2_zero_point_change_on_adsorbing_eV": 0.01, "free_energy_of_adsorption_at_10_Pa_eV": {"rev-vdW-DF2": [-2.13, -1.88, -1.63], "r²SCAN+rVV10": [-2.36, -2.11, -1.86], "optB88-vdW": [-2.19, -1.94, -1.69], "RPBE": [-1.28, -1.02, -0.77]}, "log10_rate_constant_per_s": {"rev-vdW-DF2": [-19.0, -12.8, -8.5], "r²SCAN+rVV10": [-21.4, -14.8, -10.2], "optB88-vdW": [-19.5, -13.3, -8.9], "RPBE": [-9.8, -5.3, -2.1], "range": [11.6, 9.5, 8.1], "range_without_RPBE": [2.4, 2.0, 1.7]}}, "in_rev-vdW-DF2": {"bonded": "Br to 2 Sc (×2); Si to 4 Sc and 1 Si", "bonds_to_the_slab_Å": {"Br1–Sc(s)": [2.88, 2.9], "Si2–Si(s)": [2.38], "Si2–Sc(s)": [3.13, 3.15, 3.15, 3.15], "Br3–Sc(s)": [2.88, 2.9]}, "own_bonds_Å": {"Br1–Si2": 2.74, "Si2–Br3": 2.73}, "bader_charge_e": -1.46, "bader_charges_e": {"Br1": -0.68, "Si2": -0.11, "Br3": -0.68}, "work_function_eV": {"clean": 2.93, "with_it": 3.9}, "d_band_centre_of_the_bonded_atoms_when_clean_eV": 1.38, "largest_move_of_a_slab_atom_Å": 0.19, "wavenumbers_cm-1": "28 34 47 104 105 112 156 187 243", "poses_and_their_eV_above_it_on_the_structures_mesh": [["Br to 2 Sc (×2); Si to 4 Sc and 1 Si", 0.0], ["Si to 2 Sc and 1 Si; Br to 2 Sc", 0.57]], "structure_Å": "Br1 0.00 0.00 2.36; Si2 1.97 -1.83 1.83; Br3 3.93 -3.66 2.36; Sc(s) -0.70 -1.76 0.17; Sc(s) 1.67 0.83 0.17; Si(s) 1.96 -1.83 -0.55; Sc(s) 4.63 -1.89 0.17; Sc(s) 2.25 -4.48 0.17"}, "run_times": ["a search for a fragment's poses with the learned potential PET-MAD (67 atoms): 536 s on 16 vCPUs (Intel Xeon).", "relaxations with a learned potential, and not DFT (67 atoms): 25 s on one shared H100.", "rev-vdW-DF2 relaxation of a slab, 4 runs (64 to 67 atoms): 40 to 243 s each on 16 vCPUs (AMD EPYC, Intel Xeon).", "rev-vdW-DF2 single point on a slab, with a search for lower electronic states, 3 runs (64 to 67 atoms): 26 to 242 s each on 16 vCPUs (AMD EPYC, Intel Xeon).", "r²SCAN+rVV10 single point on a slab, with a search for lower electronic states, 2 runs (64 to 67 atoms): 99 to 200 s each on 16 vCPUs (AMD EPYC, Intel Xeon).", "optB88-vdW single point on a slab, with a search for lower electronic states, 2 runs (64 to 67 atoms): 34 to 121 s each on 16 vCPUs (AMD EPYC, Intel Xeon).", "RPBE single point on a slab, with a search for lower electronic states, 2 runs (64 to 67 atoms): 27 to 48 s each on 16 vCPUs (AMD EPYC, Intel Xeon).", "rev-vdW-DF2 force constants of an adsorbate by finite differences in the DFT code (67 atoms): 176 s on 16 vCPUs (AMD EPYC)."]}